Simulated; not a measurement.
{"material": "amorphous Ni₆₀Co₂₄B₁₆", "nominal_atomic_percent": {"B": 16.0, "Co": 24.0, "Ni": 60.0}, "how_its_cells_were_made": "The learned potential PET-OMat-S 1.0 cooled 4 melts of about 100 atoms (starting temperature 2700 to 2800 K) at 74 to 78 K/ps, with its pressure corrected to DFT's, to 45% of their starting temperature, and then to 300 K in a few ps. VASP, in r²SCAN at one k-point, with collinear spin from a ferromagnetic start, then relaxed each glass's atoms and volume at 0 K. So fast a quench leaves more disorder than a real glass has, and the composition may really crystallise or unmix.", "cell": "Number 1 of 4. One cell's values scatter about the glass's.", "atoms_in_the_cell": {"B": 16, "Co": 24, "Ni": 60}, "structure": {"method": "A learned potential's quench, relaxed in r²SCAN by VASP.", "cubic_cell_side_angstrom": 9.987, "positions_angstrom": {"B": [[3.74, 7.16, 8.83], [1.4, 2.46, 6.0], [8.75, 8.6, 9.42], [8.43, 3.08, 7.78], [1.7, 4.06, 3.24], [2.52, 5.34, 2.17], [5.72, 3.39, 0.35], [4.89, 8.31, 5.98], [1.72, 9.0, 6.01], [4.91, 9.8, 0.48], [2.46, 0.72, 9.09], [3.56, 2.01, 8.4], [8.72, 7.41, 5.03], [0.93, 5.47, 9.7], [7.72, 5.0, 2.82], [9.83, 8.2, 2.27]], "Co": [[1.1, 9.41, 8.05], [3.04, 6.67, 0.74], [6.85, 3.57, 6.42], [8.56, 9.27, 5.82], [3.27, 8.51, 7.19], [4.64, 0.84, 3.02], [7.68, 5.5, 5.07], [5.69, 2.34, 4.61], [6.74, 9.13, 9.44], [9.44, 6.67, 9.1], [5.38, 7.52, 0.69], [8.21, 8.88, 3.4], [2.83, 2.42, 2.44], [0.29, 2.01, 7.75], [3.66, 5.79, 7.28], [0.37, 0.17, 2.61], [7.85, 7.8, 7.6], [2.38, 0.31, 3.81], [8.13, 7.63, 1.16], [5.28, 2.95, 2.37], [4.3, 6.53, 2.71], [6.36, 9.25, 1.94], [0.03, 7.68, 6.87], [0.5, 8.4, 4.48]], "Ni": [[3.22, 2.33, 4.88], [0.57, 0.62, 5.76], [9.93, 5.83, 5.39], [1.94, 2.64, 9.5], [7.12, 6.49, 9.34], [0.74, 6.43, 1.45], [0.53, 8.55, 0.39], [3.62, 4.43, 3.64], [6.69, 1.83, 8.24], [3.04, 8.19, 4.62], [6.12, 5.65, 7.07], [7.84, 3.23, 4.04], [8.51, 0.04, 1.03], [8.49, 5.28, 7.36], [6.15, 5.25, 1.37], [6.63, 0.2, 4.7], [5.23, 8.48, 3.91], [9.72, 3.97, 9.19], [9.61, 2.27, 1.84], [0.93, 5.11, 7.48], [9.07, 6.61, 3.23], [0.47, 0.87, 9.88], [2.67, 4.84, 9.16], [3.96, 8.85, 1.99], [4.94, 5.65, 9.33], [4.59, 4.15, 5.85], [8.49, 2.08, 9.67], [5.39, 7.73, 7.92], [7.16, 1.34, 2.73], [6.34, 1.3, 0.56], [7.5, 3.32, 1.53], [4.66, 6.42, 5.12], [8.68, 0.13, 8.18], [1.78, 4.32, 5.25], [4.85, 3.51, 8.51], [8.06, 1.57, 6.31], [8.73, 5.23, 1.04], [1.76, 7.08, 8.6], [4.88, 1.93, 6.76], [1.71, 6.2, 3.7], [1.86, 8.25, 2.46], [2.72, 3.39, 7.22], [6.38, 9.74, 6.98], [6.7, 6.89, 3.05], [4.59, 0.27, 8.53], [9.5, 3.47, 5.92], [0.9, 2.35, 4.0], [5.91, 4.72, 3.82], [7.17, 4.13, 9.11], [6.76, 7.66, 5.52], [4.11, 1.9, 0.36], [4.3, 0.14, 5.42], [2.31, 0.48, 1.28], [9.73, 4.39, 3.26], [3.09, 8.86, 9.71], [2.59, 0.96, 6.96], [2.02, 6.72, 6.04], [3.87, 4.32, 1.11], [8.89, 1.09, 4.17], [1.22, 4.08, 1.25]]}}, "density": {"method": "The volume that VASP's r²SCAN gave after the learned potential's quench.", "known_error": "Against 31 measured amorphous metals it was 3% high on average, and its root-mean-square error in a change was 9%.", "g_per_cm3": 8.52}}